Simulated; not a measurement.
{"formula": "SrAl2O(BO3)2", "space_group": "R32", "property": "electronic permittivity and Born charges", "method": {"name": "HSE06 perturbation theory, with the ions held, on the structure from r²SCAN", "program": "dft", "known_error": "In our tests of HSE06 on 19 crystals without moments, the electronic permittivity was typically 2% from the measured one, and at worst 35% too low."}, "notes": ["The indices and the reflectance, at normal incidence, hold well below the gap and above the vibrations, and the polarisability is by Clausius and Mossotti's relation. A single permittivity is a mean over directions, and the single index and the reflectance follow from the mean electronic permittivity. The principal indices are listed lowest first, and the birefringence is their spread.", "Tensors have x along a and y in the plane of a and b, and a Born tensor is that of the atom at its site's listed position, with a row for each direction of the field. An element's sites are numbered in the structure's order.", "The structure's stability wasn't tested in HSE06.", "The remaining notes are on the crystal's structure and ground state.", "The gap in r²SCAN is typically 20 to 30% too narrow, by our tests."], "values": {"electronic_permittivity": 2.31, "refractive_index": 1.52, "principal_refractive_indices": [1.475, 1.543, 1.543], "birefringence": 0.068, "reflectance_below_the_gap": 0.043, "electronic_polarisability_Å3_per_formula_unit": 12.2, "electronic_permittivity_tensor": [[2.38, 0, 0], [0, 2.38, 0], [0, 0, 2.18]], "born_charges_e": [{"site": "Sr", "mean": 2.36, "tensor": [[2.4, 0, 0], [0, 2.4, 0], [0, 0, 2.29]]}, {"site": "Al", "mean": 2.72, "tensor": [[2.64, 0.14, 0], [-0.14, 2.64, 0], [0, 0, 2.88]]}, {"site": "B", "mean": 2.09, "tensor": [[2.82, 0.09, 0], [-0.09, 2.82, 0], [0, 0, 0.62]]}, {"site": "O1", "mean": -1.72, "tensor": [[-1.22, 0, 0], [0, -1.22, 0], [0, 0, -2.71]]}, {"site": "O2", "mean": -1.71, "tensor": [[-2.11, -0.57, -0.21], [-0.59, -1.92, 0.11], [-0.24, 0.07, -1.1]]}]}, "structure": {"cell": {"a": 4.903, "c": 24.115}, "sites": [["Sr", "3a", 0, 0, 0], ["Al", "6c", 0, 0, 0.4304], ["B", "6c", 0, 0, 0.2651], ["O", "3b", 0, 0, 0.5], ["O", "18f", 0.0293, 0.4211, 0.9342]], "relaxed_in": "r²SCAN", "starting_structure": "a calculated one from the Open Quantum Materials Database"}, "ground_state": {"method": "r²SCAN", "program": "dft", "energy_above_hull_meV_per_atom": 23, "magnetic_order": "none"}, "run_times": {"this_property": ["HSE06 single point (12 atoms, 25 k-points): 5 s on 16 vCPUs (AMD EPYC).", "HSE06 DFPT permittivity and Born charges with their ground state (12 atoms, 25 k-points, further k-points of its own for the field's response): 35 s on 16 vCPUs (Intel Xeon).", "Together these used 11 vCPU-minutes."]}}